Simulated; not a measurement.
{"material": "amorphous Zr₀.₈Nb₀.₂O₂.₁ on GaN", "family": "amorphous insulators on GaN and silicon carbide", "design": {"channel": "GaN", "host": "Zr", "guest": "Nb", "share": 0.2, "nitrogen": 0}, "what": "one periodic stack of amorphous Zr₀.₈Nb₀.₂O₂.₁ and GaN(0001), with two interfaces", "formula": "Ga120Nb6Zr24H18N120O72", "method": "Quenched from the melt with the learned potential PET-MAD, and partly relaxed in r²SCAN with the channel's inner planes held. The barriers use this stack's line-up, HSE06 edges for the channel, and dielectric-dependent PBE0 edges for the vibrating glass. The channel is two mirrored halves, whose backs are capped with hydrogen and face each other across a gap.", "check_against_measurements": {"summary": "Barriers for holes were compared with 18 photoemission values from three groups, mostly of simple oxides on GaN. A change of insulator within one group's values was 0.63 eV off, against 1.03 eV for predicting no change, but among the metal oxides alone it was hardly better than predicting no change. Barriers for electrons failed the same check (1.6 eV off, no better than no change), and oxynitrides, the interface's own dipole and the other properties are unchecked.", "properties": {"barrier for holes": {"bar": "missed, with an error in a change of 0.63 eV, where 0.5 was allowed and predicting no change gives 1.03", "least_change_taken_as_resolved": "0.65 eV"}}, "failed": {"barrier for electrons": "an error in a change of 1.63 eV, against a bar of 0.50 and 1.60 for predicting no change"}}, "known_limit": "Against 12 measured cases on GaN and SiC, ten of this method's conduction edges were within about 0.8 eV, as often high as low. MgO's was about 3 eV too low, and that of an oxide of Al and Ti 1.5 eV too high. So a change in the barrier for electrons between insulators was no better than predicting none.", "caveats": ["By our own rule, a cell is partly crystallised if its cations' strongest Bragg peak is over half a perfect crystal's. Glassy ones have 0.15 to 0.4 of it, and some lie between.", "The hybrid's gaps of these glasses can miss those of real films by about 2 eV either way. Silica's is 9.9 eV against a measured 8.9 (Afanas'ev and Stesmans, 2000), and MgO's barriers on GaN are 2.3 eV for holes and 0.1 for electrons, against a measured 1.2 and 2.8 (Supardan and colleagues, 2019)."], "against_photoemission": "This very pair wasn't compared. In the check's ZrO₂ on GaN, the insulator's conduction edge over the channel's valence edge is 0.32 eV below one group's measured value, and the barrier for holes is 0.75 eV above one group's measured value. This design may miss by another amount.", "quench_ps": 13.8, "partly_crystallised": false, "strongest_bragg_peak_of_the_cations": 0.229, "barriers_ev": {"electrons": 1.278, "holes": 0.841}, "r2scan_gap_at_one_k_point_ev": 2.302, "largest_force_left_ev_angstrom": 0.058, "structure_from_learned_potential": {"lattice_angstrom": [[9.567, 5.524, 0.0], [-9.567, 5.524, 0.0], [0.0, 0.0, 44.298]], "sites_fractional": [["Ga", 0.0047, 0.5025, 0.632], ["Ga", 0.1703, 0.8356, 0.6322], ["Ga", 0.0032, 0.0026, 0.6331], ["Ga", 0.1676, 0.335, 0.6331], ["Ga", 0.3362, 0.6679, 0.6291], ["Ga", 0.3371, 0.1668, 0.6343], ["Ga", 0.4983, 0.4989, 0.6334], ["Ga", 0.6648, 0.8324, 0.6352], ["Ga", 0.5012, 0.0019, 0.6343], ["Ga", 0.6694, 0.3355, 0.632], ["Ga", 0.836, 0.667, 0.6345], ["Ga", 0.8342, 0.1672, 0.6345], ["N", 0.1681, 0.6689, 0.6175], ["N", 0.3361, 0.0005, 0.6185], ["N", 0.1705, 0.1675, 0.6192], ["N", 0.3324, 0.4983, 0.6174], ["N", 0.504, 0.8379, 0.6182], ["N", 0.5023, 0.3346, 0.6191], ["N", 0.6696, 0.6678, 0.6203], ["N", 0.8335, 0.9988, 0.62], ["N", 0.6688, 0.168, 0.6193], ["N", 0.8368, 0.5032, 0.6185], ["N", 0.001, 0.8345, 0.6195], ["N", 0.9982, 0.333, 0.6187], ["Ga", 0.1664, 0.667, 0.574], ["Ga", 0.3342, 0.0003, 0.5748], ["Ga", 0.1676, 0.1667, 0.5751], ["Ga", 0.333, 0.4989, 0.5741], ["Ga", 0.5016, 0.835, 0.5746], ["Ga", 0.5, 0.3334, 0.575], ["Ga", 0.6673, 0.6672, 0.5756], ["Ga", 0.833, 0.9996, 0.5755], ["Ga", 0.6671, 0.1665, 0.5751], ["Ga", 0.8339, 0.5009, 0.5747], ["Ga", 0.9998, 0.8333, 0.575], ["Ga", 0.9994, 0.3329, 0.5749], ["N", 0.0, 0.5, 0.5603], ["N", 0.1667, 0.8333, 0.5603], ["N", 0.0, 0.0, 0.5603], ["N", 0.1667, 0.3333, 0.5603], ["N", 0.3333, 0.6667, 0.5603], ["N", 0.3333, 0.1667, 0.5603], ["N", 0.5, 0.5, 0.5603], ["N", 0.6667, 0.8333, 0.5603], ["N", 0.5, 0.0, 0.5603], ["N", 0.6667, 0.3333, 0.5603], ["N", 0.8333, 0.6667, 0.5603], ["N", 0.8333, 0.1667, 0.5603], ["Ga", 0.0, 0.5, 0.5161], ["Ga", 0.1667, 0.8333, 0.5161], ["Ga", 0.0, 0.0, 0.5161], ["Ga", 0.1667, 0.3333, 0.5161], ["Ga", 0.3333, 0.6667, 0.5161], ["Ga", 0.3333, 0.1667, 0.5161], ["Ga", 0.5, 0.5, 0.5161], ["Ga", 0.6667, 0.8333, 0.5161], ["Ga", 0.5, 0.0, 0.5161], ["Ga", 0.6667, 0.3333, 0.5161], ["Ga", 0.8333, 0.6667, 0.5161], ["Ga", 0.8333, 0.1667, 0.5161], ["N", 0.1667, 0.6667, 0.5017], ["N", 0.3333, 1.0, 0.5017], ["N", 0.1667, 0.1667, 0.5017], ["N", 0.3333, 0.5, 0.5017], ["N", 0.5, 0.8333, 0.5017], ["N", 0.5, 0.3333, 0.5017], ["N", 0.6667, 0.6667, 0.5017], ["N", 0.8333, 1.0, 0.5017], ["N", 0.6667, 0.1667, 0.5017], ["N", 0.8333, 0.5, 0.5017], ["N", 0.0, 0.8333, 0.5017], ["N", 1.0, 0.3333, 0.5017], ["Ga", 0.1667, 0.6667, 0.4575], ["Ga", 0.3333, 1.0, 0.4575], ["Ga", 0.1667, 0.1667, 0.4575], ["Ga", 0.3333, 0.5, 0.4575], ["Ga", 0.5, 0.8333, 0.4575], ["Ga", 0.5, 0.3333, 0.4575], ["Ga", 0.6667, 0.6667, 0.4575], ["Ga", 0.8333, 1.0, 0.4575], ["Ga", 0.6667, 0.1667, 0.4575], ["Ga", 0.8333, 0.5, 0.4575], ["Ga", 0.0, 0.8333, 0.4575], ["Ga", 1.0, 0.3333, 0.4575], ["N", 0.0, 0.5, 0.443], ["N", 0.1667, 0.8333, 0.443], ["N", 0.0, 0.0, 0.443], ["N", 0.1667, 0.3333, 0.443], ["N", 0.3333, 0.6667, 0.443], ["N", 0.3333, 0.1667, 0.443], ["N", 0.5, 0.5, 0.443], ["N", 0.6667, 0.8333, 0.443], ["N", 0.5, 0.0, 0.443], ["N", 0.6667, 0.3333, 0.443], ["N", 0.8333, 0.6667, 0.443], ["N", 0.8333, 0.1667, 0.443], ["Ga", 0.0, 0.5, 0.3989], ["Ga", 0.1667, 0.8333, 0.3989], ["Ga", 0.0, 0.0, 0.3989], ["Ga", 0.1667, 0.3333, 0.3989], ["Ga", 0.3333, 0.6667, 0.3989], ["Ga", 0.3333, 0.1667, 0.3989], ["Ga", 0.5, 0.5, 0.3989], ["Ga", 0.6667, 0.8333, 0.3989], ["Ga", 0.5, 0.0, 0.3989], ["Ga", 0.6667, 0.3333, 0.3989], ["Ga", 0.8333, 0.6667, 0.3989], ["Ga", 0.8333, 0.1667, 0.3989], ["N", 0.1667, 0.6667, 0.3844], ["N", 0.3333, 1.0, 0.3844], ["N", 0.1667, 0.1667, 0.3844], ["N", 0.3333, 0.5, 0.3844], ["N", 0.5, 0.8333, 0.3844], ["N", 0.5, 0.3333, 0.3844], ["N", 0.6667, 0.6667, 0.3844], ["N", 0.8333, 1.0, 0.3844], ["N", 0.6667, 0.1667, 0.3844], ["N", 0.8333, 0.5, 0.3844], ["N", 0.0, 0.8333, 0.3844], ["N", 1.0, 0.3333, 0.3844], ["H", 0.3333, 1.0, 0.3614], ["H", 0.1667, 0.1667, 0.3614], ["H", 0.3333, 0.5, 0.3614], ["H", 0.5, 0.8333, 0.3614], ["H", 0.6667, 0.6667, 0.3614], ["H", 0.6667, 0.1667, 0.3614], ["H", 0.8333, 0.5, 0.3614], ["H", 0.0, 0.8333, 0.3614], ["H", 1.0, 0.3333, 0.3614], ["Ga", 0.9998, 0.4977, 0.0004], ["Ga", 0.1696, 0.8358, 0.0008], ["Ga", 0.0045, 0.0023, 0.9983], ["Ga", 0.17, 0.3323, 0.9982], ["Ga", 0.336, 0.6712, 0.9989], ["Ga", 0.3303, 0.1628, 0.002], ["Ga", 0.5, 0.4994, 0.0072], ["Ga", 0.6731, 0.8389, 0.9975], ["Ga", 0.5006, 0.001, 0.9993], ["Ga", 0.6661, 0.3379, 0.0038], ["Ga", 0.8387, 0.6682, 0.0002], ["Ga", 0.8382, 0.1665, 0.9984], ["N", 0.1661, 0.6651, 0.0141], ["N", 0.3362, 0.9995, 0.0159], ["N", 0.1663, 0.1667, 0.0151], ["N", 0.334, 0.5032, 0.0139], ["N", 0.5059, 0.8364, 0.0135], ["N", 0.496, 0.3317, 0.0168], ["N", 0.6691, 0.6681, 0.0131], ["N", 0.8377, 0.0007, 0.0143], ["N", 0.6701, 0.1692, 0.0132], ["N", 0.8358, 0.5018, 0.0159], ["N", 0.0017, 0.8357, 0.0145], ["N", 0.0041, 0.3332, 0.0136], ["Ga", 0.1664, 0.6665, 0.0583], ["Ga", 0.3339, 0.9996, 0.0591], ["Ga", 0.1657, 0.1662, 0.0585], ["Ga", 0.3312, 0.5002, 0.0589], ["Ga", 0.5013, 0.834, 0.0578], ["Ga", 0.499, 0.3317, 0.0605], ["Ga", 0.669, 0.6692, 0.0587], ["Ga", 0.8345, 0.0002, 0.058], ["Ga", 0.6674, 0.1658, 0.0581], ["Ga", 0.8346, 0.501, 0.0593], ["Ga", 0.0008, 0.8347, 0.0584], ["Ga", 0.0004, 0.3327, 0.0579], ["N", 0.0, 0.5, 0.0731], ["N", 0.1667, 0.8333, 0.0731], ["N", 0.0, 0.0, 0.0731], ["N", 0.1667, 0.3333, 0.0731], ["N", 0.3333, 0.6667, 0.0731], ["N", 0.3333, 0.1667, 0.0731], ["N", 0.5, 0.5, 0.0731], ["N", 0.6667, 0.8333, 0.0731], ["N", 0.5, 0.0, 0.0731], ["N", 0.6667, 0.3333, 0.0731], ["N", 0.8333, 0.6667, 0.0731], ["N", 0.8333, 0.1667, 0.0731], ["Ga", 0.0, 0.5, 0.1173], ["Ga", 0.1667, 0.8333, 0.1173], ["Ga", 0.0, 0.0, 0.1173], ["Ga", 0.1667, 0.3333, 0.1173], ["Ga", 0.3333, 0.6667, 0.1173], ["Ga", 0.3333, 0.1667, 0.1173], ["Ga", 0.5, 0.5, 0.1173], ["Ga", 0.6667, 0.8333, 0.1173], ["Ga", 0.5, 0.0, 0.1173], ["Ga", 0.6667, 0.3333, 0.1173], ["Ga", 0.8333, 0.6667, 0.1173], ["Ga", 0.8333, 0.1667, 0.1173], ["N", 0.1667, 0.6667, 0.1317], ["N", 0.3333, 1.0, 0.1317], ["N", 0.1667, 0.1667, 0.1317], ["N", 0.3333, 0.5, 0.1317], ["N", 0.5, 0.8333, 0.1317], ["N", 0.5, 0.3333, 0.1317], ["N", 0.6667, 0.6667, 0.1317], ["N", 0.8333, 1.0, 0.1317], ["N", 0.6667, 0.1667, 0.1317], ["N", 0.8333, 0.5, 0.1317], ["N", 0.0, 0.8333, 0.1317], ["N", 1.0, 0.3333, 0.1317], ["Ga", 0.1667, 0.6667, 0.1759], ["Ga", 0.3333, 1.0, 0.1759], ["Ga", 0.1667, 0.1667, 0.1759], ["Ga", 0.3333, 0.5, 0.1759], ["Ga", 0.5, 0.8333, 0.1759], ["Ga", 0.5, 0.3333, 0.1759], ["Ga", 0.6667, 0.6667, 0.1759], ["Ga", 0.8333, 1.0, 0.1759], ["Ga", 0.6667, 0.1667, 0.1759], ["Ga", 0.8333, 0.5, 0.1759], ["Ga", 0.0, 0.8333, 0.1759], ["Ga", 1.0, 0.3333, 0.1759], ["N", 0.0, 0.5, 0.1903], ["N", 0.1667, 0.8333, 0.1903], ["N", 0.0, 0.0, 0.1903], ["N", 0.1667, 0.3333, 0.1903], ["N", 0.3333, 0.6667, 0.1903], ["N", 0.3333, 0.1667, 0.1903], ["N", 0.5, 0.5, 0.1903], ["N", 0.6667, 0.8333, 0.1903], ["N", 0.5, 0.0, 0.1903], ["N", 0.6667, 0.3333, 0.1903], ["N", 0.8333, 0.6667, 0.1903], ["N", 0.8333, 0.1667, 0.1903], ["Ga", 0.0, 0.5, 0.2345], ["Ga", 0.1667, 0.8333, 0.2345], ["Ga", 0.0, 0.0, 0.2345], ["Ga", 0.1667, 0.3333, 0.2345], ["Ga", 0.3333, 0.6667, 0.2345], ["Ga", 0.3333, 0.1667, 0.2345], ["Ga", 0.5, 0.5, 0.2345], ["Ga", 0.6667, 0.8333, 0.2345], ["Ga", 0.5, 0.0, 0.2345], ["Ga", 0.6667, 0.3333, 0.2345], ["Ga", 0.8333, 0.6667, 0.2345], ["Ga", 0.8333, 0.1667, 0.2345], ["N", 0.1667, 0.6667, 0.249], ["N", 0.3333, 1.0, 0.249], ["N", 0.1667, 0.1667, 0.249], ["N", 0.3333, 0.5, 0.249], ["N", 0.5, 0.8333, 0.249], ["N", 0.5, 0.3333, 0.249], ["N", 0.6667, 0.6667, 0.249], ["N", 0.8333, 1.0, 0.249], ["N", 0.6667, 0.1667, 0.249], ["N", 0.8333, 0.5, 0.249], ["N", 0.0, 0.8333, 0.249], ["N", 1.0, 0.3333, 0.249], ["H", 0.3333, 1.0, 0.272], ["H", 0.1667, 0.1667, 0.272], ["H", 0.3333, 0.5, 0.272], ["H", 0.5, 0.8333, 0.272], ["H", 0.6667, 0.6667, 0.272], ["H", 0.6667, 0.1667, 0.272], ["H", 0.8333, 0.5, 0.272], ["H", 0.0, 0.8333, 0.272], ["H", 1.0, 0.3333, 0.272], ["O", 0.5644, 0.8312, 0.7332], ["O", 0.3053, 0.6205, 0.7287], ["O", 0.8988, 0.7874, 0.7389], ["Zr", 0.0209, 0.8126, 0.9297], ["Zr", 0.0116, 0.1664, 0.7007], ["Zr", 0.474, 0.6455, 0.6995], ["O", 0.1511, 0.9973, 0.903], ["O", 0.6238, 0.2989, 0.7808], ["O", 0.0114, 0.7579, 0.8568], ["O", 0.752, 0.9072, 0.7893], ["O", 0.0143, 0.1685, 0.9075], ["O", 0.8971, 0.3645, 0.7222], ["O", 0.7896, 0.8259, 0.8431], ["O", 0.1773, 0.8476, 0.9596], ["O", 0.5185, 0.0171, 0.676], ["O", 0.4451, 0.0401, 0.9005], ["Zr", 0.5627, 0.4396, 0.759], ["Zr", 0.0641, 0.3144, 0.8712], ["O", 0.9512, 0.4576, 0.9594], ["O", 0.3401, 0.6963, 0.9586], ["O", 0.1522, 0.7485, 0.9085], ["Zr", 0.7271, 0.7996, 0.7493], ["O", 0.3779, 0.3478, 0.7851], ["Zr", 0.2115, 0.6912, 0.7006], ["O", 0.9391, 0.3947, 0.8671], ["Nb", 0.8982, 0.0886, 0.8023], ["Zr", 0.4122, 0.083, 0.7088], ["O", 0.8312, 0.998, 0.7262], ["Zr", 0.9778, 0.6689, 0.7663], ["O", 0.7081, 0.3045, 0.9156], ["Zr", 0.6652, 0.0088, 0.7045], ["O", 0.7527, 0.4767, 0.7359], ["O", 0.4847, 0.0109, 0.9577], ["O", 0.2367, 0.2579, 0.8698], ["Zr", 0.0317, 0.8566, 0.7019], ["O", 0.9405, 0.1269, 0.8429], ["Zr", 0.3348, 0.6357, 0.8568], ["O", 0.712, 0.8607, 0.9568], ["O", 0.4492, 0.2491, 0.839], ["Zr", 0.6211, 0.7261, 0.8186], ["O", 0.1357, 0.2227, 0.7351], ["O", 0.8625, 0.6609, 0.9592], ["Nb", 0.3858, 0.7894, 0.7634], ["O", 0.2011, 0.4263, 0.8352], ["O", 0.8643, 0.6648, 0.6773], ["Zr", 0.9668, 0.9106, 0.8647], ["Nb", 0.8527, 0.492, 0.6972], ["O", 0.3624, 0.1535, 0.6743], ["O", 0.4759, 0.5561, 0.8438], ["Zr", 0.321, 0.1082, 0.8724], ["O", 0.348, 0.8738, 0.7233], ["O", 0.4118, 0.7826, 0.8926], ["O", 0.4311, 0.2494, 0.7362], ["O", 0.3717, 0.9784, 0.8448], ["Zr", 0.1774, 0.8592, 0.8199], ["O", 0.8285, 0.1412, 0.6764], ["O", 0.3352, 0.672, 0.6704], ["O", 0.4541, 0.6968, 0.7867], ["O", 0.0611, 0.1117, 0.7891], ["O", 0.201, 0.3227, 0.9584], ["O", 0.0252, 0.0054, 0.956], ["O", 0.1731, 0.8359, 0.6745], ["O", 0.9063, 0.4741, 0.7807], ["Zr", 0.3424, 0.3594, 0.8315], ["Zr", 0.0434, 0.5994, 0.8752], ["O", 0.8919, 0.598, 0.9064], ["O", 0.6416, 0.3744, 0.9636], ["O", 0.1864, 0.5214, 0.8881], ["Nb", 0.8298, 0.0058, 0.9298], ["O", 0.8822, 0.8687, 0.9073], ["O", 0.6295, 0.146, 0.7295], ["O", 0.4808, 0.9602, 0.7818], ["Nb", 0.7873, 0.3128, 0.7579], ["Zr", 0.509, 0.1902, 0.9348], ["O", 0.1335, 0.3104, 0.6731], ["O", 0.3383, 0.1632, 0.9611], ["O", 0.7126, 0.3656, 0.6735], ["O", 0.4775, 0.5082, 0.6735], ["O", 0.153, 0.016, 0.8423], ["Zr", 0.1946, 0.1849, 0.9302], ["O", 0.0344, 0.6706, 0.7217], ["O", 0.8504, 0.2049, 0.7799], ["O", 0.5829, 0.5997, 0.7315], ["Zr", 0.5014, 0.1266, 0.8099], ["O", 0.7102, 0.0055, 0.9], ["O", 0.1953, 0.7419, 0.7775], ["Zr", 0.5557, 0.9761, 0.8694], ["O", 0.9993, 0.798, 0.7974], ["O", 0.3967, 0.2484, 0.9091], ["Nb", 0.8138, 0.4658, 0.9378], ["O", 0.1973, 0.6906, 0.8411], ["O", 0.1956, 0.0018, 0.7267], ["Zr", 0.2408, 0.1561, 0.7602], ["O", 0.6311, 0.8226, 0.6769], ["O", 0.6417, 0.1133, 0.8357], ["O", 0.0086, 0.9994, 0.6763], ["O", 0.2937, 0.0435, 0.7911], ["O", 0.6727, 0.6254, 0.7851], ["Zr", 0.3385, 0.8293, 0.9308], ["O", 0.021, 0.5282, 0.6742], ["O", 0.5217, 0.8161, 0.8413], ["O", 0.8454, 0.1414, 0.9576]]}, "structure_after_r2scan": {"lattice_angstrom": [[9.567, 5.524, 0.0], [-9.567, 5.524, 0.0], [0.0, 0.0, 44.298]], "sites_fractional": [["Ga", 0.0021, 0.5002, 0.6323], ["Ga", 0.1683, 0.834, 0.6325], ["Ga", 0.0014, 0.0008, 0.6333], ["Ga", 0.1659, 0.3325, 0.6333], ["Ga", 0.3338, 0.6659, 0.6292], ["Ga", 0.3355, 0.1651, 0.6344], ["Ga", 0.4965, 0.4973, 0.6333], ["Ga", 0.6626, 0.83, 0.635], ["Ga", 0.4989, 0.9998, 0.6341], ["Ga", 0.6675, 0.3337, 0.6323], ["Ga", 0.8342, 0.6647, 0.6348], ["Ga", 0.8322, 0.1651, 0.6344], ["N", 0.1658, 0.6672, 0.6177], ["N", 0.3341, 0.9986, 0.6186], ["N", 0.1689, 0.1655, 0.6193], ["N", 0.3305, 0.4967, 0.6175], ["N", 0.5018, 0.8357, 0.6183], ["N", 0.5008, 0.3329, 0.6192], ["N", 0.6681, 0.666, 0.6202], ["N", 0.8319, 0.9971, 0.62], ["N", 0.6668, 0.1663, 0.6194], ["N", 0.835, 0.5012, 0.6186], ["N", 0.9993, 0.8326, 0.6196], ["N", 0.9969, 0.3314, 0.6189], ["Ga", 0.1661, 0.6669, 0.5741], ["Ga", 0.3339, 0.0001, 0.5749], ["Ga", 0.1674, 0.1666, 0.5752], ["Ga", 0.3327, 0.4987, 0.5742], ["Ga", 0.5013, 0.8348, 0.5746], ["Ga", 0.4998, 0.3332, 0.5751], ["Ga", 0.6672, 0.667, 0.5756], ["Ga", 0.8328, 0.9994, 0.5755], ["Ga", 0.6668, 0.1664, 0.5752], ["Ga", 0.8336, 0.5006, 0.5748], ["Ga", 0.9996, 0.8331, 0.5752], ["Ga", 0.9994, 0.3328, 0.575], ["N", 0.0, 0.5, 0.5603], ["N", 0.1667, 0.8333, 0.5603], ["N", 0.0, 0.0, 0.5603], ["N", 0.1667, 0.3333, 0.5603], ["N", 0.3333, 0.6667, 0.5603], ["N", 0.3333, 0.1667, 0.5603], ["N", 0.5, 0.5, 0.5603], ["N", 0.6667, 0.8333, 0.5603], ["N", 0.5, 0.0, 0.5603], ["N", 0.6667, 0.3333, 0.5603], ["N", 0.8333, 0.6667, 0.5603], ["N", 0.8333, 0.1667, 0.5603], ["Ga", 0.0, 0.5, 0.5161], ["Ga", 0.1667, 0.8333, 0.5161], ["Ga", 0.0, 0.0, 0.5161], ["Ga", 0.1667, 0.3333, 0.5161], ["Ga", 0.3333, 0.6667, 0.5161], ["Ga", 0.3333, 0.1667, 0.5161], ["Ga", 0.5, 0.5, 0.5161], ["Ga", 0.6667, 0.8333, 0.5161], ["Ga", 0.5, 0.0, 0.5161], ["Ga", 0.6667, 0.3333, 0.5161], ["Ga", 0.8333, 0.6667, 0.5161], ["Ga", 0.8333, 0.1667, 0.5161], ["N", 0.1667, 0.6667, 0.5017], ["N", 0.3333, 1.0, 0.5017], ["N", 0.1667, 0.1667, 0.5017], ["N", 0.3333, 0.5, 0.5017], ["N", 0.5, 0.8333, 0.5017], ["N", 0.5, 0.3333, 0.5017], ["N", 0.6667, 0.6667, 0.5017], ["N", 0.8333, 1.0, 0.5017], ["N", 0.6667, 0.1667, 0.5017], ["N", 0.8333, 0.5, 0.5017], ["N", 0.0, 0.8333, 0.5017], ["N", 1.0, 0.3333, 0.5017], ["Ga", 0.1667, 0.6667, 0.4575], ["Ga", 0.3333, 1.0, 0.4575], ["Ga", 0.1667, 0.1667, 0.4575], ["Ga", 0.3333, 0.5, 0.4575], ["Ga", 0.5, 0.8333, 0.4575], ["Ga", 0.5, 0.3333, 0.4575], ["Ga", 0.6667, 0.6667, 0.4575], ["Ga", 0.8333, 1.0, 0.4575], ["Ga", 0.6667, 0.1667, 0.4575], ["Ga", 0.8333, 0.5, 0.4575], ["Ga", 0.0, 0.8333, 0.4575], ["Ga", 1.0, 0.3333, 0.4575], ["N", 0.0, 0.5, 0.443], ["N", 0.1667, 0.8333, 0.443], ["N", 0.0, 0.0, 0.443], ["N", 0.1667, 0.3333, 0.443], ["N", 0.3333, 0.6667, 0.443], ["N", 0.3333, 0.1667, 0.443], ["N", 0.5, 0.5, 0.443], ["N", 0.6667, 0.8333, 0.443], ["N", 0.5, 0.0, 0.443], ["N", 0.6667, 0.3333, 0.443], ["N", 0.8333, 0.6667, 0.443], ["N", 0.8333, 0.1667, 0.443], ["Ga", 0.0, 0.5, 0.3989], ["Ga", 0.1667, 0.8333, 0.3989], ["Ga", 0.0, 0.0, 0.3989], ["Ga", 0.1667, 0.3333, 0.3989], ["Ga", 0.3333, 0.6667, 0.3989], ["Ga", 0.3333, 0.1667, 0.3989], ["Ga", 0.5, 0.5, 0.3989], ["Ga", 0.6667, 0.8333, 0.3989], ["Ga", 0.5, 0.0, 0.3989], ["Ga", 0.6667, 0.3333, 0.3989], ["Ga", 0.8333, 0.6667, 0.3989], ["Ga", 0.8333, 0.1667, 0.3989], ["N", 0.1667, 0.6667, 0.3844], ["N", 0.3333, 1.0, 0.3844], ["N", 0.1667, 0.1667, 0.3844], ["N", 0.3333, 0.5, 0.3844], ["N", 0.5, 0.8333, 0.3844], ["N", 0.5, 0.3333, 0.3844], ["N", 0.6667, 0.6667, 0.3844], ["N", 0.8333, 1.0, 0.3844], ["N", 0.6667, 0.1667, 0.3844], ["N", 0.8333, 0.5, 0.3844], ["N", 0.0, 0.8333, 0.3844], ["N", 1.0, 0.3333, 0.3844], ["H", 0.3333, 1.0, 0.3614], ["H", 0.1667, 0.1667, 0.3614], ["H", 0.3333, 0.5, 0.3614], ["H", 0.5, 0.8333, 0.3614], ["H", 0.6667, 0.6667, 0.3614], ["H", 0.6667, 0.1667, 0.3614], ["H", 0.8333, 0.5, 0.3614], ["H", 0.0, 0.8333, 0.3614], ["H", 1.0, 0.3333, 0.3614], ["Ga", 0.9976, 0.4969, 0.0001], ["Ga", 0.1672, 0.8354, 0.0004], ["Ga", 0.0021, 0.0017, 0.9981], ["Ga", 0.1685, 0.3324, 0.9982], ["Ga", 0.3342, 0.6713, 0.9986], ["Ga", 0.3281, 0.1621, 0.002], ["Ga", 0.499, 0.4991, 0.0066], ["Ga", 0.6715, 0.8389, 0.9973], ["Ga", 0.4987, 0.0011, 0.999], ["Ga", 0.6642, 0.3379, 0.0037], ["Ga", 0.8367, 0.6678, 0.0001], ["Ga", 0.8363, 0.1663, 0.9984], ["N", 0.1641, 0.6649, 0.0139], ["N", 0.3341, 0.9987, 0.0157], ["N", 0.1642, 0.1661, 0.0151], ["N", 0.3332, 0.5034, 0.0137], ["N", 0.5045, 0.8366, 0.0133], ["N", 0.4942, 0.3313, 0.0169], ["N", 0.6677, 0.6684, 0.0131], ["N", 0.8361, 0.0007, 0.0142], ["N", 0.6685, 0.1692, 0.0132], ["N", 0.8343, 0.5016, 0.0158], ["N", 0.0, 0.8356, 0.0144], ["N", 0.0024, 0.3329, 0.0136], ["Ga", 0.166, 0.6665, 0.058], ["Ga", 0.3336, 0.9994, 0.059], ["Ga", 0.1653, 0.1661, 0.0585], ["Ga", 0.3311, 0.5003, 0.0587], ["Ga", 0.5011, 0.8342, 0.0576], ["Ga", 0.4987, 0.3318, 0.0604], ["Ga", 0.6687, 0.6692, 0.0586], ["Ga", 0.8344, 0.0003, 0.0579], ["Ga", 0.6671, 0.1658, 0.058], ["Ga", 0.8346, 0.501, 0.0592], ["Ga", 0.0006, 0.8348, 0.0582], ["Ga", 0.0001, 0.3328, 0.0578], ["N", 0.0, 0.5, 0.0731], ["N", 0.1667, 0.8333, 0.0731], ["N", 0.0, 0.0, 0.0731], ["N", 0.1667, 0.3333, 0.0731], ["N", 0.3333, 0.6667, 0.0731], ["N", 0.3333, 0.1667, 0.0731], ["N", 0.5, 0.5, 0.0731], ["N", 0.6667, 0.8333, 0.0731], ["N", 0.5, 0.0, 0.0731], ["N", 0.6667, 0.3333, 0.0731], ["N", 0.8333, 0.6667, 0.0731], ["N", 0.8333, 0.1667, 0.0731], ["Ga", 0.0, 0.5, 0.1173], ["Ga", 0.1667, 0.8333, 0.1173], ["Ga", 0.0, 0.0, 0.1173], ["Ga", 0.1667, 0.3333, 0.1173], ["Ga", 0.3333, 0.6667, 0.1173], ["Ga", 0.3333, 0.1667, 0.1173], ["Ga", 0.5, 0.5, 0.1173], ["Ga", 0.6667, 0.8333, 0.1173], ["Ga", 0.5, 0.0, 0.1173], ["Ga", 0.6667, 0.3333, 0.1173], ["Ga", 0.8333, 0.6667, 0.1173], ["Ga", 0.8333, 0.1667, 0.1173], ["N", 0.1667, 0.6667, 0.1317], ["N", 0.3333, 1.0, 0.1317], ["N", 0.1667, 0.1667, 0.1317], ["N", 0.3333, 0.5, 0.1317], ["N", 0.5, 0.8333, 0.1317], ["N", 0.5, 0.3333, 0.1317], ["N", 0.6667, 0.6667, 0.1317], ["N", 0.8333, 1.0, 0.1317], ["N", 0.6667, 0.1667, 0.1317], ["N", 0.8333, 0.5, 0.1317], ["N", 0.0, 0.8333, 0.1317], ["N", 1.0, 0.3333, 0.1317], ["Ga", 0.1667, 0.6667, 0.1759], ["Ga", 0.3333, 1.0, 0.1759], ["Ga", 0.1667, 0.1667, 0.1759], ["Ga", 0.3333, 0.5, 0.1759], ["Ga", 0.5, 0.8333, 0.1759], ["Ga", 0.5, 0.3333, 0.1759], ["Ga", 0.6667, 0.6667, 0.1759], ["Ga", 0.8333, 1.0, 0.1759], ["Ga", 0.6667, 0.1667, 0.1759], ["Ga", 0.8333, 0.5, 0.1759], ["Ga", 0.0, 0.8333, 0.1759], ["Ga", 1.0, 0.3333, 0.1759], ["N", 0.0, 0.5, 0.1903], ["N", 0.1667, 0.8333, 0.1903], ["N", 0.0, 0.0, 0.1903], ["N", 0.1667, 0.3333, 0.1903], ["N", 0.3333, 0.6667, 0.1903], ["N", 0.3333, 0.1667, 0.1903], ["N", 0.5, 0.5, 0.1903], ["N", 0.6667, 0.8333, 0.1903], ["N", 0.5, 0.0, 0.1903], ["N", 0.6667, 0.3333, 0.1903], ["N", 0.8333, 0.6667, 0.1903], ["N", 0.8333, 0.1667, 0.1903], ["Ga", 0.0, 0.5, 0.2345], ["Ga", 0.1667, 0.8333, 0.2345], ["Ga", 0.0, 0.0, 0.2345], ["Ga", 0.1667, 0.3333, 0.2345], ["Ga", 0.3333, 0.6667, 0.2345], ["Ga", 0.3333, 0.1667, 0.2345], ["Ga", 0.5, 0.5, 0.2345], ["Ga", 0.6667, 0.8333, 0.2345], ["Ga", 0.5, 0.0, 0.2345], ["Ga", 0.6667, 0.3333, 0.2345], ["Ga", 0.8333, 0.6667, 0.2345], ["Ga", 0.8333, 0.1667, 0.2345], ["N", 0.1667, 0.6667, 0.249], ["N", 0.3333, 1.0, 0.249], ["N", 0.1667, 0.1667, 0.249], ["N", 0.3333, 0.5, 0.249], ["N", 0.5, 0.8333, 0.249], ["N", 0.5, 0.3333, 0.249], ["N", 0.6667, 0.6667, 0.249], ["N", 0.8333, 1.0, 0.249], ["N", 0.6667, 0.1667, 0.249], ["N", 0.8333, 0.5, 0.249], ["N", 0.0, 0.8333, 0.249], ["N", 1.0, 0.3333, 0.249], ["H", 0.3333, 1.0, 0.272], ["H", 0.1667, 0.1667, 0.272], ["H", 0.3333, 0.5, 0.272], ["H", 0.5, 0.8333, 0.272], ["H", 0.6667, 0.6667, 0.272], ["H", 0.6667, 0.1667, 0.272], ["H", 0.8333, 0.5, 0.272], ["H", 0.0, 0.8333, 0.272], ["H", 1.0, 0.3333, 0.272], ["O", 0.5539, 0.8245, 0.7323], ["O", 0.2966, 0.616, 0.7288], ["O", 0.8943, 0.7821, 0.7393], ["Zr", 0.0128, 0.8111, 0.929], ["Zr", 0.0039, 0.1625, 0.7006], ["Zr", 0.4665, 0.6402, 0.6991], ["O", 0.1415, 0.9973, 0.9022], ["O", 0.6179, 0.292, 0.7806], ["O", 0.9933, 0.7551, 0.8573], ["O", 0.7244, 0.8973, 0.785], ["O", 0.0094, 0.1672, 0.9076], ["O", 0.8884, 0.356, 0.7225], ["O", 0.8085, 0.8806, 0.8351], ["O", 0.1699, 0.8462, 0.9593], ["O", 0.5107, 0.0103, 0.6758], ["O", 0.4381, 0.042, 0.9006], ["Zr", 0.5549, 0.4331, 0.759], ["Zr", 0.0621, 0.3183, 0.8715], ["O", 0.9471, 0.4575, 0.9592], ["O", 0.3349, 0.6974, 0.9584], ["O", 0.1463, 0.7522, 0.9078], ["Zr", 0.7201, 0.7948, 0.7475], ["O", 0.3676, 0.3418, 0.7852], ["Zr", 0.202, 0.6837, 0.7004], ["O", 0.9342, 0.3963, 0.8684], ["Nb", 0.8804, 0.0656, 0.8051], ["Zr", 0.4032, 0.0779, 0.7091], ["O", 0.8235, 0.9877, 0.7239], ["Zr", 0.9637, 0.655, 0.7662], ["O", 0.7008, 0.3069, 0.9154], ["Zr", 0.6565, 0.0034, 0.7041], ["O", 0.7503, 0.4775, 0.7367], ["O", 0.4806, 0.0122, 0.9576], ["O", 0.2335, 0.2592, 0.869], ["Zr", 0.0232, 0.8511, 0.702], ["O", 0.9468, 0.1504, 0.8423], ["Zr", 0.3306, 0.6389, 0.8563], ["O", 0.7079, 0.8605, 0.9566], ["O", 0.4424, 0.2477, 0.8385], ["Zr", 0.6146, 0.7321, 0.8165], ["O", 0.1233, 0.2178, 0.7361], ["O", 0.8559, 0.6596, 0.9591], ["Nb", 0.3748, 0.7836, 0.7631], ["O", 0.2036, 0.4347, 0.8356], ["O", 0.8594, 0.6603, 0.6774], ["Zr", 0.9644, 0.9145, 0.8642], ["Nb", 0.8458, 0.4853, 0.6981], ["O", 0.357, 0.1501, 0.6745], ["O", 0.4783, 0.5621, 0.8437], ["Zr", 0.3154, 0.11, 0.8719], ["O", 0.3385, 0.8679, 0.7233], ["O", 0.4055, 0.7862, 0.8925], ["O", 0.4214, 0.243, 0.7367], ["O", 0.3653, 0.9774, 0.8449], ["Zr", 0.1701, 0.8573, 0.8188], ["O", 0.8225, 0.1381, 0.6762], ["O", 0.3273, 0.6659, 0.6704], ["O", 0.4425, 0.6923, 0.7879], ["O", 0.036, 0.0856, 0.7887], ["O", 0.1956, 0.3222, 0.9583], ["O", 0.0183, 0.0037, 0.9557], ["O", 0.1662, 0.8308, 0.6748], ["O", 0.9022, 0.4618, 0.7808], ["Zr", 0.343, 0.366, 0.8314], ["Zr", 0.0376, 0.601, 0.8751], ["O", 0.8869, 0.5986, 0.9067], ["O", 0.6364, 0.3743, 0.9639], ["O", 0.1834, 0.5274, 0.888], ["Nb", 0.8248, 0.0065, 0.9295], ["O", 0.873, 0.8671, 0.9063], ["O", 0.6218, 0.1396, 0.7295], ["O", 0.4687, 0.9549, 0.7815], ["Nb", 0.7808, 0.2984, 0.7591], ["Zr", 0.5028, 0.1913, 0.9348], ["O", 0.1304, 0.3044, 0.6732], ["O", 0.3318, 0.1613, 0.9612], ["O", 0.7054, 0.362, 0.6739], ["O", 0.4729, 0.5041, 0.6733], ["O", 0.1473, 0.0141, 0.8419], ["Zr", 0.1885, 0.1833, 0.9304], ["O", 0.0256, 0.6628, 0.7217], ["O", 0.8305, 0.1822, 0.7805], ["O", 0.5735, 0.5919, 0.7312], ["Zr", 0.4933, 0.1223, 0.8097], ["O", 0.7046, 0.0066, 0.9002], ["O", 0.1869, 0.7365, 0.7771], ["Zr", 0.5488, 0.9781, 0.8698], ["O", 0.9875, 0.7819, 0.7981], ["O", 0.3886, 0.2475, 0.9092], ["Nb", 0.809, 0.4662, 0.9379], ["O", 0.1899, 0.6928, 0.841], ["O", 0.1872, 0.9983, 0.7267], ["Zr", 0.2283, 0.1506, 0.7603], ["O", 0.6248, 0.8161, 0.6764], ["O", 0.6347, 0.1114, 0.8355], ["O", 0.0037, 0.995, 0.6762], ["O", 0.2831, 0.0376, 0.7911], ["O", 0.6605, 0.6178, 0.7857], ["Zr", 0.3316, 0.8299, 0.9308], ["O", 0.0135, 0.5208, 0.6745], ["O", 0.5201, 0.8184, 0.842], ["O", 0.8406, 0.1414, 0.9576]]}, "definitions": "The barrier for holes is the channel's valence edge less the insulator's, and that for electrons is the insulator's conduction edge less the channel's. By our own rule, the glass's valence edge passes over one filled level for every 20 anions, which in oxides usually puts it 0.2 to 0.7 eV under the highest, and with nitrogen can put it further. Its conduction edge passes over up to as many empty levels that are spread over fewer than ten atoms.", "run_times": ["r²SCAN and HSE06 on the channel's crystal (4 atoms): 11 s on 16 vCPUs (Intel Xeon).", "melt, quench and vibrations of the glass with PET-MAD, 6 runs (93 atoms): 754 to 887 s each on 4 vCPUs (Intel Xeon).", "r²SCAN relaxation of the glass in the DFT code, 6 runs (93 atoms): 118 to 529 s each on 16 vCPUs (AMD EPYC, Intel Xeon).", "levels of the glass in the DFT code, once with HSE06 and twice with dielectric-dependent PBE0, 6 runs (93 atoms): 171 to 803 s each on 16 vCPUs (AMD EPYC, Intel Xeon).", "melt and quench of the insulator on the channel with PET-MAD, 10 runs (270 atoms): 630 to 1,645 s each on 16 vCPUs (AMD EPYC, Intel Xeon).", "r²SCAN relaxation of the stack in the DFT code, 10 runs (360 atoms): 341 to 605 s each on 16 vCPUs (AMD EPYC, Intel Xeon)."]}